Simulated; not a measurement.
{"formula": "HgIn2Te4", "space_group": "I-4", "property": "electronic permittivity and Born charges", "method": {"name": "HSE06 perturbation theory, with the ions held, on the structure from r²SCAN+rVV10", "program": "dft", "known_error": "In our tests of HSE06 on 19 crystals without moments, the electronic permittivity was typically 2% from the measured one, and at worst 35% too low."}, "notes": ["Those differ slightly, which adds to the error of any difference between the runs, and can by itself fail a check.", "The indices and the reflectance, at normal incidence, hold well below the gap and above the vibrations, and the polarisability is by Clausius and Mossotti's relation. A single permittivity is a mean over directions, and the single index and the reflectance follow from the mean electronic permittivity. The principal indices are listed lowest first, and the birefringence is their spread.", "Tensors have x along a and y in the plane of a and b, and a Born tensor is that of the atom at its site's listed position, with a row for each direction of the field. An element's sites are numbered in the structure's order.", "The structure's stability wasn't tested in HSE06.", "The values leave out spin–orbit coupling.", "The remaining notes are on the crystal's structure and ground state.", "Without spin–orbit coupling, a narrow gap in r²SCAN+rVV10 of a compound of Sb, Te, Hg or Tl can be too wide as well as too narrow.", "With spin–orbit coupling a gap in r²SCAN+rVV10 is usually too narrow, so it needn't be nearer the real one than the gap without."], "caution": "Some of these results are doubtful; see the notes after them.", "structure": {"cell": {"a": 6.284, "c": 12.457}, "sites": [["Hg", "2a", 0, 0, 0], ["In", "2b", 0, 0, 0.5], ["In", "2c", 0, 0.5, 0.25], ["Te", "8g", 0.2221, 0.2732, 0.6383]], "relaxed_in": "r²SCAN+rVV10", "starting_structure": "a measured one from the Crystallography Open Database"}, "values": {"electronic_permittivity": 9.05, "refractive_index": 3.01, "principal_refractive_indices": [2.997, 3.015, 3.015], "birefringence": 0.018, "reflectance_below_the_gap": 0.251, "electronic_polarisability_Å3_per_formula_unit": 42.8, "electronic_permittivity_tensor": [[9.09, 0, 0], [0, 9.09, 0], [0, 0, 8.98]], "born_charges_e": [{"site": "Hg", "mean": 2.71, "tensor": [[2.77, -0.36, 0], [0.36, 2.77, 0], [0, 0, 2.58]]}, {"site": "In1", "mean": 2.81, "tensor": [[2.84, 0.6, 0], [-0.6, 2.84, 0], [0, 0, 2.75]]}, {"site": "In2", "mean": 2.81, "tensor": [[2.68, 0.02, 0], [-0.02, 2.68, 0], [0, 0, 3.08]]}, {"site": "Te", "mean": -2.08, "tensor": [[-2.19, -0.62, -0.43], [-0.49, -1.96, 0.44], [-0.44, 0.53, -2.1]]}]}, "measured": ["Measured on HgIn2Te4 (defect stannite, I-42m): electronic permittivity 8.57 (single crystal, in the basal plane, 300 K, infrared reflectivity).", "Measured on HgIn2Te4 (defect stannite, I-42m): electronic permittivity 8.53 (single crystal, along c, 300 K, infrared reflectivity)."], "ground_state": {"method": "r²SCAN+rVV10", "program": "dft", "energy_above_hull_meV_per_atom": 0, "magnetic_order": "none"}, "notes_on_the_results": {"notes": ["The field's first k-mesh was too coarse, so HSE06's response is from a finer one.", "Where the gap without exact exchange is narrow or closed, as it is here, HSE06's electronic permittivity can be far off."]}, "run_times": {"this_property": ["HSE06 single point (7 atoms, 32 k-points): 16 s on 16 vCPUs (AMD EPYC).", "HSE06 DFPT permittivity and Born charges with their ground state (7 atoms, 32 k-points): 14 min on 16 vCPUs (AMD EPYC).", "r²SCAN DFPT permittivity and Born charges with their ground state (7 atoms, 32 k-points): 2.5 min on 4 vCPUs (AMD EPYC).", "r²SCAN DFPT permittivity and Born charges with their ground state (7 atoms, 5×5×5 k-mesh, 9×9×9 k-mesh for the density and further k-points of its own for the field's response): 79 s on 16 vCPUs (AMD EPYC).", "HSE06 DFPT permittivity and Born charges with their ground state (7 atoms, 128 k-points, further k-points of its own for the field's response): 7.8 min on 32 vCPUs (AMD EPYC).", "Together these used 8.5 vCPU-hours."]}}